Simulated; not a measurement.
{"formula": "AgSbS2", "space_group": "C2/c", "property": "surface energy and band edges", "of": {"face": "(3 1 -2)", "termination": "3 S, with S at 0.21 Å beneath it as cut"}, "method": {"name": "r²SCAN on a slab, with HSE06 for the band edges that are marked so", "program": "dft", "known_error": "In our tests on ten faces, ionisation energies were on average 0.4 eV off in HSE06 and 0.8 in r²SCAN, and up to 1.1 and 1.7 too low (MgO), and seven faces' affinities 0.3 and 0.4 eV off on average, and up to 0.9 and 1.2; the surface energy is untested."}, "notes": ["The cut breaks 3.0 Ag–S (2.39 to 2.63 Å) and 3.0 Sb–S (2.45 to 2.51 Å) bonds per nm², for the two new faces together.", "The slab is bare and stoichiometric. A learned potential (PET-OMat) chose its cut and starting positions, from which r²SCAN relaxed it, with its middle held. A reconstruction may have been missed.", "The values leave out spin–orbit coupling.", "The remaining notes are on the crystal's structure and ground state.", "r²SCAN puts Cu's and Ag's filled d levels too high, so such a compound's gap is typically 0.6 to 1.1 eV too narrow, and can close."], "caution": "Some of these results are doubtful; see the notes after them.", "structure": {"cell": {"a": 12.796, "b": 4.627, "c": 13.274, "beta": 98.65}, "sites": [["Ag", "4a", 0, 0, 0], ["Ag", "4e", 0, 0.4918, 0.25], ["Sb", "8f", 0.2451, 0.0244, 0.8722], ["S", "8f", 0.1087, 0.3075, 0.4142], ["S", "8f", 0.1439, 0.1522, 0.699]], "relaxed_in": "r²SCAN", "starting_structure": "a measured one from the Crystallography Open Database", "slab": {"atoms": 96, "thickness_A": 17.7, "surface_cell": {"a": 9.44, "b": 14.03, "gamma": 84.8}}}, "values": {"surface_energy_J_per_m2": 0.27, "ionisation_energy_eV": 5.61, "electron_affinity_eV": 4.01, "ionisation_energy_hse06_eV": 5.97, "electron_affinity_hse06_eV": 3.85, "gap_at_face_eV": 1.6, "tensile_surface_stress_averaged_over_directions_N_per_m": 0.2, "outer_atoms_move_out_from_slab_middle_A": {"S": {"least": -1.18, "greatest": 0.62}}}, "ground_state": {"method": "r²SCAN", "program": "dft", "energy_above_hull_meV_per_atom": 0, "magnetic_order": "none"}, "notes_on_the_results": {"notes": ["Relaxing forms new Sb–S bonds of 2.40 Å in place of severed ones.", "It moves S atoms by up to 2.7 Å, so the values are of a face that has rearranged, and may no longer end as it was cut.", "The remaining notes are on the crystal's structure and ground state.", "Learned potentials relaxed some other structures of this formula and put them higher, and DFT didn't calculate them, so one may still be lower."]}, "run_times": {"this_property": ["The learned potential PET-OMat, first guess at the structure, which DFT may not use (16 atoms): 10 s on 4 vCPUs (AMD EPYC).", "The learned potential PET-OMat, screening and relaxations of candidate slabs, 3 runs (at most 128 atoms): from 2.3 min (1 face) to 8.7 min (17 faces) on 16 vCPUs, summing to 14 min.", "r²SCAN relaxation in a fixed cell, 6 runs (cell with vacuum): from 47 s (64 atoms, 4 k-points, 6 steps) to 2.5 min (160 atoms, 2 k-points, 7 steps) on 16 vCPUs (AMD EPYC), summing to 8.5 min.", "r²SCAN single point, 10 runs: from 12 s (32 atoms, 36 k-points) to 3.0 min (160 atoms, 6 k-points, cell with vacuum) on 16 vCPUs (AMD EPYC), summing to 8.3 min.", "r²SCAN single point, 2 runs (16 atoms): 17 s (45 k-points) and 19 s (54 k-points) on 4 vCPUs (AMD EPYC).", "r²SCAN single point with band energies, 3 runs (cell with vacuum): from 2.0 min (96 atoms, 5 k-points, bands at 13 k-points) to 5.7 min (160 atoms, 6 k-points, bands at 10 k-points) on 16 vCPUs (AMD EPYC), summing to 10 min.", "r²SCAN single point with band energies, 2 runs (16 atoms, bands at 1 k-point): 9 s (24 k-points) and 10 s (30 k-points) on 4 vCPUs (AMD EPYC).", "HSE06 single point with band energies (16 atoms, 30 k-points, bands at 4 k-points): 40 s on 16 vCPUs (AMD EPYC).", "HSE06 single point, 3 runs (cell with vacuum): from 1.8 min (64 atoms, 2 k-points) to 5.0 min (96 atoms, 2 k-points) on 16 vCPUs (AMD EPYC), summing to 9.8 min.", "Together these used 14 vCPU-hours.", "These runs were for 3 cuts of its faces together."]}}